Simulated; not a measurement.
{"formula": "HfS2", "space_group": "Fd-3m", "property": "point defect", "of": {"defect": "O on S's site"}, "method": {"name": "HSE06 supercell at one k-point, with the atoms held where r²SCAN left them after a search in PBEsol, and corrected for its size", "program": "VASP 6.6.1, with our DFT code for the band gap and the permittivities, and pydefect 0.10.1 for the correction"}, "notes": ["An electron that might trap itself beside it wasn't sought. Only the nearest neighbours are listed, so longer bonds may be left out."], "values": {"host_band_gap_eV": 1.43, "stable_charges": [0], "transition_levels": []}, "structure": {"origin_choice": 2, "cell": {"a": 10.359}, "sites": [["Hf", "16c", 0, 0, 0], ["S", "32e", 0.246, 0.246, 0.246]], "relaxed_in": "r²SCAN", "starting_structure": "a calculated one from the Alexandria database"}, "ground_state": {"method": "r²SCAN", "program": "our DFT code", "energy_above_hull_meV_per_atom": 9, "magnetic_order": "none"}, "notes_on_the_results": {"notes": ["Charges from +2 to −2 were calculated, in a supercell of 48 atoms whose images lie 10.4 Å apart. There, at one mean-value k-point, away from Γ, VASP relaxed 14 defect structures with PBEsol, and then, with r²SCAN, the best at each charge that the defect held. A relaxation stops, often at its first step in the second functional, once it is predicted to gain under 4 meV more in the first or 8 meV in the second, and that gain is counted. One that runs out of steps may have up to 50 meV left. The size correction (after Kumagai and Oba) uses a static permittivity of 34.", "VASP then ran HSE06 on one of the defect's structures and on the perfect cell, with the atoms held. Those are the states that were stable in r²SCAN or might become so, and the hybrid hasn't tested any other charge. The valence-band top is the perfect cell's highest level, moved by r²SCAN's step from its k-point to the true top, and the gap of 1.4 eV is HSE06's by our DFT code. These values leave out spin–orbit coupling, which narrows the ground state's gap by 0.05 eV.", "The defect is neutral at every Fermi level, with no level found in the gap. No positive state was found to be stable in the gap. No negative state was found to be stable in the gap.", "Counting from the valence-band top, the study from r²SCAN's energies, in the same gap, has no level in the gap.", "At a charge of 0, it has 3 Hf at 2.11 Å, where S had 3 Hf at 2.55 Å, and lies 0.6 Å off the site.", "The remaining notes are on the crystal's structure and ground state.", "The crystal lies 9 meV per atom above another structure of this formula, one from the Materials Project in space group P-3m1.", "At its size, the gap in r²SCAN is typically 20 to 40% too narrow, by our tests, and can be under half the real one."], "on_the_method": {"known_error": "This sort of defect wasn't checked systematically, but donors' levels deeper than 0.1 eV were 0.3 eV from measured ones on average, and anion vacancies' 0.5 eV."}}, "run_times": {"this_property": ["Our DFT code, HSE06 single point (12 atoms, 4×4×4 k-mesh): 33 s on 16 vCPUs (AMD EPYC).", "Our DFT code, r²SCAN single point with band energies (12 atoms, 4×4×4 k-mesh, bands at 4 k-points): 11 s on 4 vCPUs (AMD EPYC).", "Our DFT code, r²SCAN DFPT Γ-point phonons, permittivity and Born charges with their ground state (12 atoms, 5×5×5 k-mesh, further k-points of its own for the field's response): 56 s on 16 vCPUs (AMD EPYC).", "pydefect, finite-size charge corrections, 17 runs: 2 to 4 s each on 4 vCPUs (AMD EPYC), summing to 47 s.", "Its runs, timed or not, include those on the perfect crystal, and the semilocal search for the defect's structures."]}}